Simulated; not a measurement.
{"formula": "TaV3Mn4", "space_group": "Pmmm", "property": "optical response and colour of a metal", "method": {"name": "r²SCAN", "program": "dft", "known_error": "In our tests on 21 metals, its reflectance near 633 nm missed the measured one by 4 percentage points in the median, but by 19 to 28 in copper, TiN and AuAl₂, and in an earlier test by 38 in VN."}, "notes": ["The spectrum is that of independent particles, without local fields or spin–orbit coupling. The free electrons' damping isn't calculated, but taken as 0.1 eV. The transitions between bands are smeared by 0.1 eV, and their lifetimes, which would smooth peaks and dips, are left out.", "A reflectance is a flat surface's at normal incidence, and the colour is that of its mirror reflection in daylight. They and ε are means over polarisations. The film is free-standing and has that mean ε, and the sunlight is AM1.5G. The sphere is far smaller than the wavelength, and a value for a range is a mean over photon energy. The dip is the lowest clear local minimum from 390 to 750 nm, and its place is only rough.", "These are the figures of the magnetic order that is given, and can change much with that order. The plasma energy and colour can be far off if the moments are false.", "The lowest plasmon is taken as the first energy at which ε₁ rises through zero with an ε₂ under 2, or under 5 if that zero is sharp. The strongest peak of energy loss can lie far higher. Over 8 eV ε₁ often grazes zero, so the plasmon can be many eV wide, and another zero could have counted. Its energy hasn't been tested against measurement.", "The remaining notes are on the crystal's structure and ground state.", "r²SCAN can give a metal moments that are too large, or that the real one lacks, and can choose the wrong order.", "r²SCAN's large moments on V made several metals' volumes over 5% too large in our tests."], "structure": {"cell": {"a": 3, "b": 4.239, "c": 8.547}, "sites": [["Ta", "1a", 0, 0, 0], ["V", "1c", 0, 0, 0.5], ["V", "2r", 0, 0.5, 0.2515], ["Mn", "1f", 0.5, 0.5, 0], ["Mn", "1h", 0.5, 0.5, 0.5], ["Mn", "2s", 0.5, 0, 0.2583]], "relaxed_in": "r²SCAN", "starting_structure": "a calculated one from the Alexandria database"}, "values": {"unscreened_plasma_energy_of_free_electrons_eV": 4.62, "least_unscreened_plasma_energy_over_polarisations_eV": 4.25, "polarisation_of_plasmon_and_onset": "along b", "lowest_plasmon_eV": 16.5, "interband_onset_eV": null, "reflectance_percent": {"450 nm": 50, "550 nm": 48, "633 nm": 49, "650 nm": 49}, "permittivity_at_633_nm": {"ε1": 6.7, "ε2": 19}, "dip_in_reflectance": {"wavelength_nm": 550, "reflectance_percent": 48}, "interband_ε2": {"0.5 eV": 49, "0.75 eV": 32, "1 eV": 27, "1.25 eV": 21, "1.5 eV": 19, "2 eV": 19, "3 eV": 22, "5 eV": 11}, "colour_CIELAB": {"L*": 75, "a*": 1, "b*": -1, "C*": 2}, "sunlight_absorbed_by_an_opaque_piece_percent": 45, "daylight_through_a_10_nm_film_percent": 23, "width_of_hyperbolic_range_eV": 0.0, "absorption_of_a_small_sphere_in_water_um2_per_um3": {"400 to 700 nm": 10, "700 to 1350 nm": 6.1}, "mean_interband_ε2_from_800_to_2500_nm": 28}, "ground_state": {"method": "r²SCAN", "program": "dft", "energy_above_hull_meV_per_atom": 57, "magnetic_order": "ferrimagnetic"}, "notes_on_the_results": {"notes": ["The free electrons' plasma energy is 4.62 eV (4.8 along a, 4.8 along b and 4.2 along c). The plasmon is given for light polarised along b, where the crystal conducts best. That polarisation's ε₁ first rises through zero at 1.36 eV, but with an ε₂ of 21 that is too damped to count as a plasmon. The lowest zero that is sharp, or has little loss, is the plasmon at 16.50 eV.", "Up to 8 eV, the mean ε₂ of the transitions between bands has a local peak of 23 at 3.3 eV. For light polarised along b, the ε₂ of the transitions between bands is already over 1 at 0.3 eV, the lowest energy that is looked at, so no onset is given. A clear window, in which it stays under 1 just above the plasmon, is looked for only where the plasmon lies under 5 eV.", "The absorption of a small sphere of it in water has no strong, clear peak between 0.5 and 5 eV, but rises to 45 μm² per μm³ by 5 eV. The sphere's plasmon needs ε₁ near −3.5 and a small ε₂.", "From 3.38 eV to 3.80 eV, ε₁ is negative for one polarisation and positive for another. But to count as hyperbolic it has to be larger in size than ε₂ in both, and no such range is 0.05 eV wide. Within that stretch it comes nearest at 3.66 eV, where ε is −1.6 + 20i along a, 0.42 + 22i along b and 1.7 + 22i along c."]}, "run_times": {"this_property": ["r²SCAN single point with independent-particle optics (8 atoms, 800 k-points, 400-point k-mesh for the optics, 135 bands, k·p interpolation between the k-points, spin-polarised): 75 s on 16 vCPUs (AMD EPYC)."]}}